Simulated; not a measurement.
{"formula": "Y3O3Se", "space_group": "R-3", "property": "orbital make-up of the electronic states", "method": {"name": "r²SCAN, with Löwdin's projections of the states", "program": "our DFT code", "known_error": "In our tests on 61 crystals, our DFT code and VASP agreed within 0.05 eV on a centre and 1 point on a share nine times in ten, but another choice of orbitals often changes a share by 10 to 60% of itself, and typically moves a centre by 0.1 eV, or by 0.3 for an early metal's d and 0.7 for a metal's p."}, "notes": ["Our DFT code projects the states on free atoms' orbitals, made orthogonal by Löwdin's method, and our own script averages over energy, so counts and shares are approximate.", "A shell's centre is the mean energy of the middle 80% of its filled states, over all its element's atoms, and its marks are the means around their 10% and 90% points. Its count includes its share of the bonds, so a formally empty shell has one too.", "What a shell has below the lowest energy that is counted, as in the 2s bands of N, O and F, is left out, so its count can be short.", "Energies are from the valence-band top, and states are counted down to −12 eV. A shell may have gaps between its marks, so its centre is a mean and needn't be a level. Weight in a distant band can pull a mark far out, and the centre too.", "The shares of the highest filled and the lowest empty state are means over any states that are degenerate with them. Those within 0.3 eV can differ, since a flatter band nearby can outweigh that state.", "The rest of the states lies in shells that aren't named, such as most elements' outer s, or in no orbital, as between the atoms. Most metals' empty p shells aren't projected on, so their neighbours' counts and shares take in part of that weight.", "The d shell of Y is wide enough to take in part of the neighbours' states, so its weight in the filled states can be too high.", "These states are calculated without spin–orbit coupling, which would split Se 4p."], "values": {"filled_shells": {"Y 4d": {"electrons_per_atom": 1.4, "centre_eV": -4.86, "lower_mark_eV": -6.3, "upper_mark_eV": -0.7}, "O 2p": {"electrons_per_atom": 4.9, "centre_eV": -5.29, "lower_mark_eV": -6.3, "upper_mark_eV": -3.9}, "Se 4p": {"electrons_per_atom": 4.8, "centre_eV": -3.83, "lower_mark_eV": -5.6, "upper_mark_eV": -2.9}}, "shares_within_0.3_eV_of_the_valence_band_top_percent": {"Y 4d": 58, "O 2p": 7, "Se 4p": 2, "the rest": 33}, "shares_within_0.3_eV_of_the_conduction_band_bottom_percent": {"Y 4d": 77, "O 2p": 6, "the rest": 17}, "shares_of_the_highest_filled_state_percent": {"Y 4d": 58, "O 2p": 7, "Se 4p": 3, "the rest": 32}, "shares_of_the_lowest_empty_state_percent": {"Y 4d": 81, "O 2p": 4, "the rest": 16}}, "structure": {"cell": {"a": 6.583, "c": 20.246}, "sites": [["Y", "18f", -0.0001, 0.3304, 0.4038], ["O", "18f", 0.0001, 0.3325, 0.6241], ["Se", "6c", 0, 0, 0.1667]], "relaxed_in": "r²SCAN", "starting_structure": "a calculated one from the Alexandria database"}, "ground_state": {"method": "r²SCAN", "program": "our DFT code", "energy_above_hull_meV_per_atom": 34, "magnetic_order": "none"}, "notes_on_the_results": {"notes": ["The remaining notes are on the crystal's structure and ground state.", "At its size, the gap in r²SCAN is typically 20 to 40% too narrow, by our tests, and can be under half the real one."]}, "run_times": {"this_property": ["Our DFT code, r²SCAN single point with density of states (14 atoms, 6×6×6 k-mesh, 10×10×10 k-mesh for the density of states): 23 s on 16 vCPUs (AMD EPYC)."]}}